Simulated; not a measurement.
{"formula": "AgAl4Te7", "space_group": "Pmn2_1", "property": "electric field gradients and quadrupole couplings", "method": {"name": "r²SCAN+rVV10", "program": "dft", "known_error": "In our tests on 74 crystals, none a known magnet or with a U, 83 quadrupole couplings lay typically 10% from the measured ones, but small ones can be far off, and in four salts with nearly degenerate d orbitals Fe's Mössbauer splittings were mostly 1.6 to 3 times too large."}, "notes": ["The gradients are for atoms at rest. Vzz is the tensor's principal value of largest size. A coupling is the size of eQVzz/h, for the isotope's tabulated quadrupole moment Q (Stone, IAEA, INDC(NDS)-0833, 2021). A site's number counts its element's sites in the structure's order.", "Spin–orbit coupling is left out, which can move the gradients at and beside Te. In our tests it moved some heavy elements' by next to nothing, and Bi's in Bi₂Se₃ by over half.", "At Ag, Te1, Te2, Te3 and Te4, a coarser mesh of k-points may change the gradient by up to a quarter, or by 0.04 × 10²¹ V/m² where it is small.", "The gradients are those of the magnetic state, whose order, uneven filling of the orbitals or slight distortion can give a site a gradient or an asymmetry that the structure's symmetry forbids. Where it makes a site's atoms differ, the largest is given. An NQR line leaves out the hyperfine field of that order, which would split it."], "caution": "The crystal's structure or ground state is in some doubt; see the notes after the results.", "structure": {"cell": {"a": 16.044, "b": 7.443, "c": 7.036}, "sites": [["Ag", "2a", 0, 0.1697, 0], ["Al", "4b", 0.1281, 0.673, 0.0761], ["Al", "4b", 0.2402, 0.8281, 0.5613], ["Te", "2a", 0, 0.8181, 0.9075], ["Te", "4b", 0.108, 0.6547, 0.4431], ["Te", "4b", 0.1392, 0.357, 0.9113], ["Te", "4b", 0.2358, 0.1645, 0.4385]], "relaxed_in": "r²SCAN+rVV10", "starting_structure": "a calculated one from the Alexandria database"}, "values": {"sites": {"Ag": {"Vzz_1e21_V_per_m2": 13.9, "asymmetry": 0.21}, "Al1": {"Vzz_1e21_V_per_m2": 1.14, "asymmetry": 0.64, "Vzz_axis": "at 76° to its shortest bond (to Te)", "isotope": "27Al", "quadrupole_coupling_size_MHz": 4.04, "highest_NQR_line_MHz": 1.13}, "Al2": {"Vzz_1e21_V_per_m2": 0.89, "asymmetry": 0.21, "Vzz_axis": "at 76° to its shortest bond (to Te)", "isotope": "27Al", "quadrupole_coupling_size_MHz": 3.17, "highest_NQR_line_MHz": 0.943}, "Te1": {"Vzz_1e21_V_per_m2": -23.6, "asymmetry": 0.64}, "Te2": {"Vzz_1e21_V_per_m2": -25.3, "asymmetry": 0.27}, "Te3": {"Vzz_1e21_V_per_m2": -21.5, "asymmetry": 0.7}, "Te4": {"Vzz_1e21_V_per_m2": -23.5, "asymmetry": 0.28}}}, "ground_state": {"method": "r²SCAN+rVV10", "program": "dft", "energy_above_hull_meV_per_atom": 109, "magnetic_order": "ferromagnetic", "kind_of_order_is_decided_in_this_method": false}, "notes_on_the_results": {"notes": ["By Löwdin's projections, Al1's p orbital along the axis of Vzz holds 0.58 electrons, and the two across it 0.63 each on average; Al2's p orbital along the axis of Vzz holds 0.59 electrons, and the two across it 0.62 each on average. These counts move charge from anions to cations, so they compare only between sites with like neighbours, and to about 0.03 electron. In our tests an imbalance of under 0.2 electron followed the gradient poorly.", "The remaining notes are on the crystal's structure and ground state.", "The magnetic order is undecided, since the lowest states are too close to rank with confidence. DFT often gives a metal weak moments that the real one lacks, so this one's may not be real.", "The ground state's bands, in r²SCAN+rVV10, touch or overlap only slightly, and that functional can close a real gap."]}, "run_times": {"this_property": ["r²SCAN+rVV10 single point with electric field gradients, 2 runs (24 atoms, spin-polarised): 2.1 min (147 k-points) and 18 min (252 k-points) on 16 vCPUs.", "r²SCAN+rVV10 single point (24 atoms, 120 k-points, spin-polarised): 3.1 min on 16 vCPUs (AMD EPYC).", "Together these used 6.2 vCPU-hours."]}}